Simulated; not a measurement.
{"film": "amorphous In–Ga–Zn oxide (In:Ga:Zn = 4:2:3)", "defect": "one added H", "method": "Plane-wave PAW DFT in VASP 6.6.1, with the potentials In_d, Ga_d_GW, Zn, O and H, at 450 eV, in a periodic amorphous cell of about 72 metal atoms, made self-consistent at the one k-point (¼, ¼, ¼). Each run begins with a rough one in PBEsol, which in a charged cell gives a BRMIX warning, as it starts from neutral atoms. Every run is a single point at a structure that r²SCAN relaxed in our DFT code, in a cell that a learned potential had quenched. A defect's structure is a minimum from a search about one site. It needn't be the lowest there, nor its charge the stable one. The cell has one defect for about 100 O, and a uniform background cancels any charge. Its O are matched to the perfect film's by the least movement, which also names any vacant site, and a distance from the defect is from the nearest of that site and its H. r²SCAN and LAK are meta-GGAs, and HSE06 is a screened hybrid. A quadrupole coupling, as NMR sees it, is C_Q = eQV_zz/h, where V_zz is the largest principal value in size of the electric field gradient at the nucleus, with the atoms at rest and no spin. η is that tensor's asymmetry, from 0 to 1, and near 1 the sign of C_Q means little. Q is 2.85783 for ²H, −25.58 for ¹⁷O, 772 for ¹¹⁵In, 107 for ⁷¹Ga and 122 for ⁶⁷Zn, in mb (Pyykkö, Mol. Phys. 116, 1328, 2018), the last good to 8%. The cores are frozen, so their polarisation is left out. The atoms described are any H, any hydroxyl's O, the nearest metal to any H on metal and, where electrons are trapped, the nearby metal or pair of metals whose spheres gain most s electrons in r²SCAN. Beside an H, those must also match the metals that hold the electrons in our DFT code. If that leaves no O or no metal, the most changed one is added, which is that within 4 Å whose 1s level the defect moves most, up or down. In, Ga and Zn count as bonded to O within 2.65, 2.35 and 2.5 Å, and to H within 2.45, 2.2 and 2.25, and H to O within 1.3.", "film's_making": "The film is modelled by 6 cubic, periodic and stoichiometric cells of 168 atoms, with no surface and no hydrogen of their own. A learned potential cooled each from a melt, at 10 K/ps from 1,900 to 700 K, at no pressure. 2 more of this film's cells were dropped for beginning to crystallise. r²SCAN relaxed the cells to zero pressure, though a cube keeps a shear stress of about 1 GPa, and aged them: it put a vacancy (neutral, and +2) or a proton at each O, or a hydride beside each metal atom, relaxed, undid that and relaxed again, and kept any form that was over 0.04 eV lower with no O–O or metal–metal bond. A wider search can still find lower ones. A sputtered or ALD film isn't made so, and its structure may differ.", "known_errors": "Against PySCF's r²SCAN with all electrons in 11 small molecules, the gradients at In, Ga and Zn were on average 10 to 12% too small with the usual potentials, and 2 to 4% with semicore ones, which free the next s and p shells. With either they were about 4% too small at O, and 3% too large at H. In four cells of amorphous InGaZnO₄, semicore potentials raised In's by 10%, Ga's by 9% and Zn's by 4%. No value here is corrected for that. In five defects' cells with the usual potentials, a cutoff of 600 eV or four k-points moved an element's in r²SCAN by under 1% on average. No larger cell was tried, and no second code has repeated a film.", "lab_check": "Against seven measured couplings of Zn, Ga and O in crystalline oxides and hydroxides, r²SCAN's median miss was 20%, which misses our bar of 15%, LAK's 20% and HSE06's 18%. r²SCAN's were 20 to 26% too small at three Ga, 43% at the one Zn, and up to 17% too large at three O. With semicore potentials, which we tried afterwards, its median miss was 18%. We found none at In or H, or in a film.", "series": "Quadrupole couplings: added H atoms in amorphous In–Ga–Zn oxide (In:Ga:Zn = 4:2:3)", "cell": {"name": "cell 2, site 107", "atoms_with_no_defect": "In32 Ga16 Zn24 O96", "side_Å": 12.93, "film's_density_g/cm³": 6.04}, "charge": "+1", "hydrogen_is": "a hydroxyl", "atoms_within_4_Å_of_the_defect_or_described_below,_by_their_numbers_in_this_cell,_xyz_in_Å": "H 168: 0.00 0.00 0.00; O 99: -0.61 0.35 -0.74; O 119: 1.00 -0.56 0.98; Zn 51: -2.12 0.87 0.36; In 31: 0.17 -0.88 -2.27; Ga 47: 2.41 0.45 0.39; Zn 71: -0.24 -0.95 2.49; O 131: 1.55 2.27 0.44; O 89: 2.46 0.25 -1.49; O 101: -1.18 2.63 0.76; O 127: 0.34 -2.72 -1.31; In 4: 1.53 -2.59 0.43; In 9: 0.00 2.94 -1.02; O 107: -2.01 0.14 2.38; O 75: -0.44 -2.74 1.68; O 147: -2.37 -2.43 -0.89; Zn 63: 0.45 3.01 2.04; O 157: 3.40 -1.41 0.13; O 87: -1.53 2.39 -2.38; O 114: 0.48 0.62 -3.63; O 118: -3.81 -0.21 0.26", "about_this_form": ["The film doesn't go back once this defect is undone, so its changes include a lasting rearrangement."], "nuclei": [{"nucleus": "²H of atom 168", "is": "a hydroxyl's H", "neighbours_(and_how_many_O_each_metal_has)": "nearest O at 1.017 and 1.51 Å; its O has Zn at 1.94 Å (5 O), In at 2.11 Å (5 O)", "C_Q_MHz": {"r²SCAN": 0.152, "LAK": 0.147, "HSE06": 0.152}, "η": {"r²SCAN": 0.15, "LAK": 0.16, "HSE06": 0.15}}, {"nucleus": "¹⁷O of atom 99", "is": "a hydroxyl's O", "neighbours_(and_how_many_O_each_metal_has)": "Zn at 1.94 Å (5 O), In at 2.11 Å (5 O); H at 1.017 Å", "from_the_defect_Å": 1.02, "in_the_perfect_film": "Ga at 1.84 Å (4 O), Zn at 1.87 Å (4 O), In at 2.09 Å (6 O)", "moved_from_there_Å": 0.92, "in_the_perfect_film_in_r²SCAN": {"C_Q_MHz": 5.39, "η": 0.26}, "C_Q_MHz": {"r²SCAN": 4.42, "LAK": 4.35, "HSE06": 4.58}, "η": {"r²SCAN": 0.19, "LAK": 0.36, "HSE06": 0.15}}, {"nucleus": "⁶⁷Zn of atom 51", "is": "the most changed metal within 4 Å", "neighbours": "O at 1.94, 2.02, 2.03, 2.15 and 2.31 Å; nearest metal In at 2.94 Å", "from_the_defect_Å": 2.32, "in_the_perfect_film": "O at 1.87, 1.97, 2.03 and 2.05 Å; nearest metal Zn at 2.76 Å", "moved_from_there_Å": 1.21, "in_the_perfect_film_in_r²SCAN": {"C_Q_MHz": 21.9, "η": 0.67}, "C_Q_MHz": {"r²SCAN": 18.3, "LAK": 18.7, "HSE06": 18.8}, "η": {"r²SCAN": 0.97, "LAK": 0.97, "HSE06": 0.96}}], "other_atoms_within_4_Å": {"columns": "the atom (and its neighbours), its distance from the defect in Å, C_Q in MHz in the perfect film in r²SCAN, the same here in r²SCAN, LAK and HSE06, and η here in r²SCAN", "rows": ["O 119 (InGaZn, was InGaZn2) 1.51 3.60 2.92 2.71 3.11 0.95", "In 31 (5 O, was 6 O) 2.44 324 -260 -260 -273 0.84", "Ga 47 (5 O) 2.48 -10.7 14.0 14.4 14.6 0.89", "Zn 71 (4 O, was 5 O) 2.67 -16.7 -9.4 -9.6 -9.7 0.99", "O 131 (In2GaZn) 2.78 -2.17 -2.42 -2.30 -2.55 0.80", "O 89 (Ga2Zn, was InGa2Zn) 2.89 2.24 3.15 2.93 3.25 0.51", "O 101 (In2Zn2) 2.98 2.09 -2.28 -2.12 -2.44 0.33", "O 127 (In3Zn) 3.04 4.59 4.23 4.02 4.39 0.44", "In 4 (6 O) 3.04 199 -210 -210 -222 0.54", "In 9 (5 O) 3.12 -91 132 132 139 0.63", "O 107 (InGaZn2) 3.12 2.53 2.64 2.57 2.71 0.50", "O 75 (In3Zn) 3.24 2.67 2.64 2.48 2.72 0.25", "O 147 (In2Ga) 3.51 -3.36 4.56 4.21 4.78 0.85", "Zn 63 (5 O) 3.66 6.3 -6.8 -6.9 -7.0 0.99", "O 157 (In2Ga2) 3.68 3.64 3.49 3.33 3.60 0.89", "O 87 (In2Ga) 3.70 6.28 5.98 5.53 6.23 0.18", "O 114 (In2Ga) 3.72 4.00 4.06 3.77 4.28 0.61", "O 118 (In2GaZn, was In2Ga) 3.83 4.75 -3.33 -3.21 -3.43 0.77"]}, "run_times": ["r²SCAN ground state, with core levels and field gradients, in VASP, 2 runs (168 to 169 atoms): 508 to 729 s each on 16 vCPUs (AMD EPYC, Intel Xeon).", "LAK ground state, with core levels and field gradients, in VASP (169 atoms): 555 s on 16 vCPUs (AMD EPYC).", "HSE06 ground state, with core levels and field gradients, in VASP (169 atoms): 3,907 s on 16 vCPUs (AMD EPYC)."]}